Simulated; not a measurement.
{"formula": "Zr6Co16Al7", "space_group": "Fm-3m", "property": "electric field gradients and quadrupole couplings", "method": {"name": "r²SCAN", "program": "dft", "known_error": "In our tests on 74 crystals, none a known magnet or with a U, 83 quadrupole couplings lay typically 10% from the measured ones, but small ones can be far off, and in four salts with nearly degenerate d orbitals Fe's Mössbauer splittings were mostly 1.6 to 3 times too large."}, "notes": ["The gradients are for atoms at rest. Vzz is the tensor's principal value of largest size. A coupling is the size of eQVzz/h, for the isotope's tabulated quadrupole moment Q (Stone, IAEA, INDC(NDS)-0833, 2021). A site's number counts its element's sites in the structure's order.", "The remaining notes are on the crystal's structure and ground state.", "r²SCAN puts the magnetic metals Cr, Fe and Co too low in energy beside many of their compounds, so one that has been made can seem unstable, most of all where that element is among its competing phases.", "r²SCAN can give a metal moments that are too large, or that the real one lacks, and can choose the wrong order."], "caution": "Some of these results are doubtful; see the notes after them.", "values": {"sites": {"Zr": {"Vzz_1e21_V_per_m2": 5.9, "asymmetry": 0.09, "isotope": "91Zr", "quadrupole_coupling_size_MHz": 25.1, "highest_NQR_line_MHz": 7.52}, "Co1": {"Vzz_1e21_V_per_m2": 0.72, "asymmetry": 0.18, "isotope": "59Co", "quadrupole_coupling_size_MHz": 7.31, "highest_NQR_line_MHz": 1.56}, "Co2": {"Vzz_1e21_V_per_m2": 2.51, "asymmetry": 0.11, "isotope": "59Co", "quadrupole_coupling_size_MHz": 25.5, "highest_NQR_line_MHz": 5.45}, "Al1": {"Vzz_1e21_V_per_m2": 0.12, "asymmetry": 0.91, "Vzz_axis": "along ⟨110⟩", "isotope": "27Al", "quadrupole_coupling_size_MHz": 0.417, "highest_NQR_line_MHz": 0.112}, "Al2": {"Vzz_1e21_V_per_m2": -1.66, "asymmetry": 0.16, "Vzz_axis": "along ⟨100⟩", "isotope": "27Al", "quadrupole_coupling_size_MHz": 5.87, "highest_NQR_line_MHz": 1.75}}}, "structure": {"cell": {"a": 11.677}, "sites": [["Zr", "24e", 0.2818, 0, 0], ["Co", "32f", 0.1235, 0.1235, 0.1235], ["Co", "32f", 0.3249, 0.3249, 0.3249], ["Al", "4a", 0, 0, 0], ["Al", "24d", 0, 0.25, 0.25]], "relaxed_in": "r²SCAN", "starting_structure": "a calculated one from the Alexandria database"}, "ground_state": {"method": "r²SCAN", "program": "dft", "energy_above_hull_meV_per_atom": 93, "magnetic_order": "ferrimagnetic"}, "notes_on_the_results": {"notes": ["At Al1, a coarser mesh of k-points changes the gradient by 8%.", "By Löwdin's projections, Al1's p orbital along the axis of Vzz holds 0.91 electrons, and the two across it 0.92 each on average; Al2's p orbital along the axis of Vzz holds 0.92 electrons, and the two across it 0.91 each on average. These counts move charge from anions to cations, so they compare only between sites with like neighbours, and to about 0.03 electron. In our tests an imbalance of under 0.2 electron followed the gradient poorly.", "The structure's symmetry would allow no gradient at Al1, but the magnetic order, or a distortion too slight to be shown, breaks that symmetry.", "At Zr, Co1 and Co2, a coarser mesh of k-points may change the gradient by up to a quarter, or by 0.04 × 10²¹ V/m² where it is small.", "The gradients are those of the magnetic state, whose order, uneven filling of the orbitals or slight distortion can give a site a gradient or an asymmetry that the structure's symmetry forbids. Where it makes a site's atoms differ, the largest is given. Vzz runs from +5.21 to +5.90 at Zr, from +0.69 to +0.72 at Co1 and from +2.08 to +2.51 at Co2. An NQR line leaves out the hyperfine field of that order, which would split it.", "Where the asymmetry is near 1, Vzz's sign and axis say little.", "The remaining notes are on the crystal's structure and ground state.", "In its magnetic order, a distortion strains the crystal by up to 0.4% and shifts atoms by up to 0.02 Å, which is averaged out in the structure that is given."]}, "run_times": {"this_property": ["r²SCAN single point with electric field gradients, 2 runs (58 atoms, spin-polarised): 6.7 min (64 k-points) and 13 min (150 k-points) on 16 vCPUs (Intel Xeon).", "r²SCAN single point (58 atoms, 108 k-points, spin-polarised): 3.9 min on 16 vCPUs (AMD EPYC).", "Together these used 6.4 vCPU-hours."]}}